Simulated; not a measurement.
{"formula": "PdInGa5", "space_group": "P4/mmm", "property": "electric field gradients and quadrupole couplings", "method": {"name": "r²SCAN", "program": "our DFT code", "known_error": "In our tests on 74 crystals, 83 quadrupole couplings of various elements lay typically 10% from the measured ones, and within 25% four times in five, though small ones can be far off."}, "notes": ["The gradients are for atoms at rest. Vzz is the tensor's principal value of largest size. A coupling is the size of eQVzz/h, for the isotope's tabulated quadrupole moment Q (Stone, IAEA, INDC(NDS)-0833, 2021). A site's number counts its element's sites in the structure's order.", "Spin–orbit coupling is left out, which can move the gradients at and beside In. In our tests it moved some heavy elements' by next to nothing, and Bi's in Bi₂Se₃ by over half.", "The gradient at Pd is what is left of large parts that cancel. In our repeats of gradients over 0.3 × 10²¹ V/m² that passed our other checks, our DFT code's and VASP's sizes differed by over a quarter at 3 of 36 sites of Pd and 12 of 55 of Pt."], "caution": "Some of these results are doubtful; see the notes after them.", "structure": {"cell": {"a": 4.122, "c": 7.855}, "sites": [["Pd", "1a", 0, 0, 0], ["In", "1b", 0, 0, 0.5], ["Ga", "1d", 0.5, 0.5, 0.5], ["Ga", "4i", 0, 0.5, 0.1996]], "relaxed_in": "r²SCAN", "starting_structure": "a calculated one from the Alexandria database"}, "values": {"sites": {"Pd": {"Vzz_1e21_V_per_m2": -1.85, "asymmetry": 0.0, "isotope": "105Pd", "quadrupole_coupling_size_MHz": 29.6, "highest_NQR_line_MHz": 8.87}, "In": {"Vzz_1e21_V_per_m2": 6.75, "asymmetry": 0.0, "isotope": "115In", "quadrupole_coupling_size_MHz": 126, "highest_NQR_line_MHz": 21.0}, "Ga1": {"Vzz_1e21_V_per_m2": 0.76, "asymmetry": 0.0, "Vzz_axis": "along c", "isotope": "69Ga", "quadrupole_coupling_size_MHz": 3.14, "highest_NQR_line_MHz": 1.57}, "Ga2": {"Vzz_1e21_V_per_m2": -5.7, "asymmetry": 0.7, "Vzz_axis": "at right angles to c", "isotope": "69Ga", "quadrupole_coupling_size_MHz": 23.6, "highest_NQR_line_MHz": 12.7}}}, "ground_state": {"method": "r²SCAN", "program": "our DFT code", "energy_above_hull_meV_per_atom": 156, "magnetic_order": "none"}, "notes_on_the_results": {"notes": ["By Löwdin's projections, Ga1's p orbital along the axis of Vzz holds 0.59 electrons, and the two across it 0.62 each on average; Ga2's p orbital along the axis of Vzz holds 0.69 electrons, and the two across it 0.58 each on average. These counts move charge from anions to cations, so they compare only between sites with like neighbours, and to about 0.03 electron. In our tests an imbalance of under 0.2 electron followed the gradient poorly.", "At Pd and In, a coarser mesh of k-points may change the gradient by up to a quarter, or by 0.04 × 10²¹ V/m² where it is small."]}, "run_times": {"this_property": ["Our DFT code, r²SCAN single point with electric field gradients (7 atoms, 2,800 k-points): 10 s on 16 vCPUs (Intel Xeon).", "Our DFT code, r²SCAN single point with electric field gradients (7 atoms, 1,352 k-points): 35 s on 4 vCPUs (Intel Xeon).", "Our DFT code, r²SCAN single point (7 atoms, 640 k-points): 27 s on 4 vCPUs (Intel Xeon).", "Together these used 6.8 vCPU-minutes."]}}